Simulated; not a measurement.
{"formula": "Ti2AuAl", "space_group": "P4/mmm", "property": "relaxed structure and formation energy", "method": {"name": "r²SCAN", "program": "our DFT code", "known_error": "On alloys and other crystals with few anions or none in our tests, it missed measured formation enthalpies by 0.05 eV per atom and volumes by 1.5% on average. Its competing phases and elements may have used one too. Put on one zero, their energies agreed within 0.13 meV per atom in nine of ten, but about one magnetic run in fifty ended in another state."}, "notes": ["A learned potential took the relaxation's first steps, and DFT finished it. No distortion of lower symmetry was looked for, except any that an order of spins or orbitals brings, so the crystal may be unstable against one.", "The values with spin–orbit coupling rest on a further run, with no atom moved and the spins started along c. All the others leave it out. In our tests on six compounds, our DFT code and VASP differed by 0.01 eV per atom on average in the coupling's effect on the formation energy.", "The hull is built from a list of measured and predicted phases of these elements, in the same method. Most of those were relaxed by a learned potential and then loosely by DFT, which in a few left the potential's cell as it was.", "In our tests the cohesive energies of 22 transition metals missed by 0.4 eV per atom on average, and a compound carries its elements' errors in proportion.", "The states at the Fermi level are averaged over about 0.1 eV.", "The formation energy is relative to ω-Ti (lower in r²SCAN than its usual form), fcc Au and fcc Al.", "Our list of phases has no other structure of this formula, so none was compared.", "r²SCAN can give a metal moments that are too large, or that the real one lacks, and can choose the wrong order."], "caution": "Some of these results are doubtful; see the notes after them.", "structure": {"cell": {"a": 3.929, "c": 4.231}, "sites": [["Ti", "2e", 0, 0.5, 0.5], ["Au", "1a", 0, 0, 0], ["Al", "1c", 0.5, 0.5, 0]], "relaxed_in": "r²SCAN", "before_relaxation": {"source": "a calculated one from the Open Quantum Materials Database", "space_group": "P4/mmm", "cell": {"a": 3.93, "c": 4.216}, "sites": [["Ti", "2e", 0, 0.5, 0.5], ["Au", "1a", 0, 0, 0], ["Al", "1c", 0.5, 0.5, 0]]}}, "values": {"formation_energy_eV_per_atom": -0.519, "energy_above_hull_meV_per_atom": 0, "cohesive_energy_eV_per_atom": 4.61, "band_gap_eV": 0.0, "states_at_fermi_level_per_eV_per_atom": 0.52, "unenhanced_sommerfeld_coefficient_mJ_per_K2_per_mol_of_atoms": 1.23, "density_g_per_cm3": 8.13, "volume_Å3_per_atom": 16.33, "magnetic_order": "ferromagnetic", "kind_of_order_is_decided_in_this_method": false, "net_moment_μB_per_formula_unit": 2.06, "formation_energy_with_spin_orbit_eV_per_atom": -0.547, "band_gap_with_spin_orbit_eV": 0.0, "states_at_fermi_level_with_spin_orbit_per_eV_per_atom": 0.53, "dimensions_of_bonding": 3, "is_polar": false, "nearest_neighbours_Å": {"Au–Al": 2.78, "Ti–Ti": 2.78}, "neighbours": {"Ti": "4 Ti at 2.78 Å, 4 Au at 2.89 Å and 4 Al at 2.89 Å [cuboctahedron]", "Au": "4 Al at 2.78 Å and 8 Ti at 2.89 Å [cuboctahedron]", "Al": "4 Au at 2.78 Å and 8 Ti at 2.89 Å [cuboctahedron]"}, "shortest_distances_of_other_pairs_Å": {"Au–Au": 3.93, "Al–Al": 3.93}, "lowest_mixture_of_other_formulas": [{"formula": "Ti3AuAl2", "space_group": "Cmmm", "share_of_atoms": 0.75, "formation_energy_eV_per_atom": -0.501, "structure_is_from": "OQMD"}, {"formula": "TiAu", "space_group": "Pmma", "share_of_atoms": 0.25, "formation_energy_eV_per_atom": -0.478, "structure_is_from": "the Materials Project"}], "energy_above_that_mixture_meV_per_atom": -24}, "notes_on_the_results": {"notes": ["The relaxed crystal is itself among the listed phases, one from OQMD.", "The magnetic order is undecided, since the lowest states are too close to rank with confidence."]}, "run_times": {"relaxation_and_ground_state": ["The learned potential PET-MAD, first guess at the structure, which DFT may not use (4 atoms): 11 s on 4 vCPUs (AMD EPYC).", "Our DFT code, r²SCAN single point, 20 runs: from 4 s (4 atoms, 500 k-points, spin-polarised, light settings) to 3.6 min (16 atoms, 864 k-points, spin-polarised) on 4 vCPUs, summing to 11 min.", "Our DFT code, r²SCAN relaxation, 6 runs (spin-polarised): from 9 s (4 atoms, 588 k-points, 5 steps) to 1.9 min (8 atoms, 1,728 k-points, 6 steps) on 4 vCPUs (Intel Xeon), summing to 6.5 min.", "Our DFT code, r²SCAN relaxation, 2 runs (16 atoms, spin-polarised): 4 s (192 k-points, 6 steps) and 6 s (864 k-points, 7 steps) on one H100 GPU.", "Our DFT code, r²SCAN relaxation, 2 runs (spin-polarised): 14 s (8 atoms, 686 k-points, 4 steps) and 46 s (16 atoms, 864 k-points, 5 steps) on 16 vCPUs (AMD EPYC).", "Our DFT code, r²SCAN single point, 2 runs (spin-polarised, light settings): 38 s (8 atoms, 294 k-points) and 53 s (4 atoms, 490 k-points) on 4 vCPUs (Intel Xeon).", "Our DFT code, r²SCAN single point with band energies (4 atoms, 3,456 k-points, bands at 292 k-points, spin-polarised): 25 s on 4 vCPUs (Intel Xeon).", "Our DFT code, r²SCAN single point with density of states (4 atoms, 2,662 k-points, spin-polarised): 20 s on 4 vCPUs (Intel Xeon 6975P-C).", "Our DFT code, r²SCAN+SOC single point with density of states (4 atoms, 2,662 k-points): 12 s on one H100 GPU.", "Together these used 94 vCPU-minutes and 23 s of an H100."]}}